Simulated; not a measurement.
{"material": "amorphous B₀.₅Si₀.₅O₀.₇N₀.₇ on 4H-SiC", "family": "amorphous insulators on GaN and silicon carbide", "design": {"channel": "4H-SiC", "host": "B", "guest": "Si", "share": 0.5, "nitrogen": 0.5}, "what": "one cell of amorphous B₀.₅Si₀.₅O₀.₇N₀.₇", "formula": "B28N40O38Si28", "method": "Quenched from the melt with the learned potential PET-MAD, which also gave the vibrations, and relaxed with its cell in r²SCAN (our DFT code). The gap with vibrations is from one snapshot, so its difference from the gap at rest is noisy. A gap is at Γ. It passes over one filled level for every 20 anions, and up to as many empty ones that are spread over fewer than ten atoms. The optical permittivity is from r²SCAN in VASP.", "check_against_measurements": {"summary": "Barriers for holes were compared with 18 photoemission values from three groups, mostly of simple oxides on GaN. A change of insulator within one group's values was 0.63 eV off, against 1.03 eV for predicting no change, but among the metal oxides alone it was hardly better than predicting no change. Barriers for electrons failed the same check (1.6 eV off, no better than no change), and oxynitrides, the interface's own dipole and the other properties are unchecked.", "properties": {"barrier for holes": {"bar": "missed, with an error in a change of 0.63 eV, where 0.5 was allowed and predicting no change gives 1.03", "least_change_taken_as_resolved": "0.65 eV"}}, "failed": {"barrier for electrons": "an error in a change of 1.63 eV, against a bar of 0.50 and 1.60 for predicting no change"}}, "known_limit": "Against 12 measured cases on GaN and SiC, ten of this method's conduction edges were within about 0.8 eV, as often high as low. MgO's was about 3 eV too low, and that of an oxide of Al and Ti 1.5 eV too high. So a change in the barrier for electrons between insulators was no better than predicting none.", "caveats": ["By our own rule, a cell is partly crystallised if its cations' strongest Bragg peak is over half a perfect crystal's. Glassy ones have 0.15 to 0.4 of it, and some lie between.", "The hybrid's gaps of these glasses can miss those of real films by about 2 eV either way. Silica's is 9.9 eV against a measured 8.9 (Afanas'ev and Stesmans, 2000), and MgO's barriers on GaN are 2.3 eV for holes and 0.1 for electrons, against a measured 1.2 and 2.8 (Supardan and colleagues, 2019)."], "quench_ps": 13.8, "partly_crystallised": false, "density_g_cm3": 2.299, "optical_permittivity_zz": 2.753, "gap_ev": {"r2scan": 4.098, "hse06": 5.004, "dielectric_dependent_pbe0": 6.826, "dielectric_dependent_pbe0_with_vibrations": 6.707}, "cations": {"B": {"anions_around": 2.857, "median_bond_angstrom": 1.428}, "Si": {"anions_around": 4.0, "median_bond_angstrom": 1.682}}, "largest_force_left_ev_angstrom": 0.044, "structure_from_learned_potential": {"lattice_angstrom": [[11.78, 0.0, 0.0], [0.0, 11.78, 0.0], [0.0, 0.0, 11.78]], "sites_fractional": [["Si", 0.0838, 0.7474, 0.6187], ["B", 0.7346, 0.4824, 0.5684], ["N", 0.9827, 0.6901, 0.5298], ["N", 0.0397, 0.4948, 0.4094], ["O", 0.0366, 0.7814, 0.7442], ["N", 0.4701, 0.5846, 0.198], ["Si", 0.1029, 0.3839, 0.6554], ["Si", 0.4231, 0.2066, 0.7305], ["B", 0.7191, 0.3696, 0.0701], ["O", 0.0884, 0.997, 0.732], ["O", 0.1348, 0.8984, 0.9223], ["B", 0.7985, 0.6124, 0.2867], ["O", 0.3577, 0.205, 0.4141], ["Si", 0.1236, 0.4493, 0.9133], ["O", 0.1263, 0.3162, 0.9507], ["O", 0.1833, 0.6574, 0.6428], ["B", 0.0032, 0.5259, 0.2907], ["N", 0.9138, 0.3133, 0.2912], ["B", 0.8633, 0.2358, 0.3899], ["N", 0.0863, 0.0897, 0.0711], ["N", 0.4341, 0.6229, 0.5559], ["O", 0.798, 0.8266, 0.5352], ["N", 0.3709, 0.2015, 0.0639], ["B", 0.1659, 0.2448, 0.2657], ["N", 0.5221, 0.8899, 0.8244], ["O", 0.5215, 0.0277, 0.0079], ["N", 0.4808, 0.9494, 0.2401], ["Si", 0.3746, 0.8916, 0.3051], ["Si", 0.0671, 0.2328, 0.044], ["O", 0.3249, 0.9713, 0.4061], ["O", 0.1312, 0.8644, 0.5599], ["Si", 0.8138, 0.2285, 0.9272], ["B", 0.0086, 0.187, 0.5536], ["N", 0.1616, 0.4501, 0.7743], ["N", 0.8121, 0.5316, 0.5089], ["B", 0.1881, 0.7849, 0.2293], ["Si", 0.8912, 0.7759, 0.45], ["B", 0.4157, 0.6434, 0.6724], ["Si", 0.4395, 0.5064, 0.4625], ["N", 0.4635, 0.1359, 0.612], ["O", 0.5217, 0.7998, 0.0276], ["O", 0.7805, 0.2977, 0.8103], ["Si", 0.6822, 0.3016, 0.7138], ["B", 0.5845, 0.9835, 0.245], ["O", 0.0863, 0.7827, 0.2831], ["Si", 0.2353, 0.5353, 0.6812], ["B", 0.5429, 0.6935, 0.9858], ["B", 0.3978, 0.3111, 0.0681], ["N", 0.9918, 0.5209, 0.9194], ["Si", 0.742, 0.5886, 0.9357], ["N", 0.6978, 0.4867, 0.0301], ["Si", 0.044, 0.8973, 0.818], ["Si", 0.4653, 0.2297, 0.493], ["B", 0.5405, 0.3846, 0.6314], ["O", 0.8303, 0.7086, 0.3457], ["B", 0.8994, 0.5184, 0.8473], ["N", 0.5443, 0.5833, 0.3907], ["O", 0.0889, 0.5216, 0.2143], ["O", 0.9344, 0.2455, 0.9954], ["O", 0.4198, 0.1361, 0.8453], ["O", 0.8516, 0.6551, 0.0007], ["O", 0.5782, 0.805, 0.4807], ["O", 0.8867, 0.0004, 0.0678], ["Si", 0.4904, 0.7065, 0.4491], ["N", 0.9967, 0.0636, 0.5313], ["Si", 0.1597, 0.0302, 0.189], ["Si", 0.1108, 0.9963, 0.5951], ["B", 0.6888, 0.2271, 0.4884], ["B", 0.2066, 0.1902, 0.6324], ["N", 0.4228, 0.4185, 0.0726], ["O", 0.3009, 0.9994, 0.9792], ["Si", 0.0169, 0.3425, 0.3855], ["B", 0.8446, 0.4038, 0.2479], ["N", 0.7974, 0.5387, 0.8123], ["O", 0.1944, 0.5211, 0.0099], ["N", 0.1973, 0.1257, 0.2913], ["O", 0.3033, 0.8602, 0.8291], ["N", 0.1594, 0.3248, 0.3616], ["O", 0.7559, 0.2831, 0.4179], ["Si", 0.5995, 0.1005, 0.5799], ["O", 0.3587, 0.5601, 0.733], ["N", 0.9503, 0.8989, 0.3942], ["N", 0.9515, 0.2628, 0.4826], ["O", 0.6415, 0.6808, 0.9226], ["Si", 0.4043, 0.0974, 0.9785], ["B", 0.0179, 0.8809, 0.2962], ["B", 0.2491, 0.9225, 0.9118], ["Si", 0.1982, 0.4524, 0.4235], ["O", 0.0424, 0.6717, 0.0603], ["O", 0.657, 0.7787, 0.6941], ["N", 0.6576, 0.427, 0.634], ["O", 0.7993, 0.099, 0.8885], ["Si", 0.5721, 0.9109, 0.9584], ["O", 0.2907, 0.241, 0.695], ["O", 0.9178, 0.9132, 0.8672], ["B", 0.7765, 0.0561, 0.3058], ["N", 0.2191, 0.0889, 0.5582], ["Si", 0.9503, 0.5462, 0.5268], ["N", 0.5888, 0.1679, 0.4461], ["N", 0.862, 0.1004, 0.3703], ["Si", 0.6709, 0.8437, 0.5744], ["O", 0.2475, 0.8947, 0.2182], ["N", 0.3168, 0.52, 0.3732], ["N", 0.5292, 0.3136, 0.7315], ["N", 0.8841, 0.5257, 0.2622], ["O", 0.6445, 0.9752, 0.5951], ["Si", 0.2724, 0.0972, 0.4209], ["N", 0.7042, 0.1992, 0.6122], ["B", 0.5693, 0.5885, 0.2697], ["O", 0.7098, 0.9115, 0.9629], ["Si", 0.3531, 0.6299, 0.2726], ["B", 0.9604, 0.619, 0.9964], ["N", 0.0348, 0.9611, 0.2085], ["N", 0.6929, 0.0142, 0.2507], ["B", 0.4114, 0.836, 0.8007], ["Si", 0.8267, 0.9779, 0.946], ["O", 0.7177, 0.2689, 0.0163], ["N", 0.6878, 0.5973, 0.2309], ["N", 0.2416, 0.681, 0.1873], ["N", 0.0925, 0.2392, 0.6342], ["N", 0.7391, 0.3914, 0.1893], ["O", 0.4712, 0.6042, 0.9934], ["O", 0.1218, 0.2813, 0.164], ["O", 0.9902, 0.4632, 0.6316], ["N", 0.4497, 0.7451, 0.7283], ["B", 0.5578, 0.7982, 0.749], ["B", 0.9342, 0.0217, 0.4338], ["N", 0.208, 0.4436, 0.5681], ["B", 0.4541, 0.5298, 0.0832], ["B", 0.9914, 0.0165, 0.1095], ["B", 0.7036, 0.5043, 0.152], ["N", 0.3877, 0.7531, 0.3514], ["Si", 0.1465, 0.5976, 0.1134], ["N", 0.4691, 0.3772, 0.5275]]}, "structure_after_r2scan": {"lattice_angstrom": [[11.871, 0.029, -0.365], [0.029, 11.675, 0.125], [-0.365, 0.125, 11.779]], "sites_fractional": [["Si", 0.083, 0.7474, 0.6246], ["B", 0.7359, 0.4839, 0.5602], ["N", 0.983, 0.6881, 0.532], ["N", 0.0358, 0.4968, 0.4077], ["O", 0.034, 0.7839, 0.7451], ["N", 0.4567, 0.5852, 0.1973], ["Si", 0.1097, 0.3822, 0.6585], ["Si", 0.4376, 0.2083, 0.7317], ["B", 0.7142, 0.369, 0.0669], ["O", 0.0951, 0.9981, 0.7349], ["O", 0.1471, 0.8933, 0.9238], ["B", 0.7879, 0.6128, 0.2832], ["O", 0.3564, 0.2045, 0.4204], ["Si", 0.1207, 0.4501, 0.914], ["O", 0.1181, 0.3146, 0.9507], ["O", 0.1851, 0.6599, 0.6561], ["B", 0.9924, 0.5298, 0.2879], ["N", 0.9072, 0.3136, 0.2891], ["B", 0.8606, 0.236, 0.3893], ["N", 0.0871, 0.0863, 0.0744], ["N", 0.4409, 0.6211, 0.5556], ["O", 0.7964, 0.8194, 0.537], ["N", 0.3858, 0.1941, 0.0683], ["B", 0.1639, 0.2461, 0.272], ["N", 0.5239, 0.8898, 0.8211], ["O", 0.5357, 0.0215, 0.01], ["N", 0.4698, 0.9558, 0.2391], ["Si", 0.3723, 0.8949, 0.308], ["Si", 0.0662, 0.2312, 0.0468], ["O", 0.3288, 0.9688, 0.4123], ["O", 0.1332, 0.8628, 0.5655], ["Si", 0.8119, 0.2281, 0.9314], ["B", 0.0144, 0.186, 0.554], ["N", 0.1686, 0.4486, 0.7801], ["N", 0.8138, 0.5295, 0.5034], ["B", 0.1784, 0.7867, 0.2335], ["Si", 0.8853, 0.7737, 0.4506], ["B", 0.4192, 0.643, 0.6695], ["Si", 0.4387, 0.507, 0.4613], ["N", 0.4753, 0.1349, 0.617], ["O", 0.5348, 0.7951, 0.0275], ["O", 0.7895, 0.3022, 0.8129], ["Si", 0.6914, 0.3047, 0.7111], ["B", 0.5744, 0.9872, 0.2427], ["O", 0.082, 0.7843, 0.2895], ["Si", 0.24, 0.5353, 0.6885], ["B", 0.5447, 0.6891, 0.9814], ["B", 0.4043, 0.3063, 0.0698], ["N", 0.989, 0.524, 0.9084], ["Si", 0.7359, 0.5863, 0.925], ["N", 0.6964, 0.4874, 0.0243], ["Si", 0.0497, 0.8987, 0.8204], ["Si", 0.4694, 0.2292, 0.4948], ["B", 0.5466, 0.3877, 0.6285], ["O", 0.8217, 0.709, 0.3437], ["B", 0.8922, 0.5167, 0.8367], ["N", 0.5407, 0.5848, 0.3892], ["O", 0.0723, 0.527, 0.2107], ["O", 0.9316, 0.244, 0.0041], ["O", 0.4361, 0.142, 0.8498], ["O", 0.8471, 0.6552, 0.9879], ["O", 0.5766, 0.8092, 0.4809], ["O", 0.8868, 0.9973, 0.068], ["Si", 0.4917, 0.7071, 0.4495], ["N", 0.0012, 0.0622, 0.5308], ["Si", 0.1563, 0.0296, 0.1992], ["Si", 0.1161, 0.9952, 0.5992], ["B", 0.6922, 0.2287, 0.4884], ["B", 0.2166, 0.1889, 0.6336], ["N", 0.42, 0.4166, 0.073], ["O", 0.3143, 0.9988, 0.9708], ["Si", 0.014, 0.3429, 0.3842], ["B", 0.8344, 0.4045, 0.2458], ["N", 0.788, 0.5382, 0.8052], ["O", 0.1864, 0.5191, 0.0188], ["N", 0.1965, 0.1265, 0.2988], ["O", 0.3078, 0.8538, 0.8279], ["N", 0.1553, 0.3266, 0.3654], ["O", 0.7556, 0.2839, 0.4173], ["Si", 0.6086, 0.102, 0.5841], ["O", 0.368, 0.5576, 0.7316], ["N", 0.9448, 0.8972, 0.3971], ["N", 0.9536, 0.2627, 0.482], ["O", 0.6323, 0.6765, 0.909], ["Si", 0.4181, 0.0947, 0.98], ["B", 0.0128, 0.8824, 0.3035], ["B", 0.2596, 0.9186, 0.909], ["Si", 0.1955, 0.4547, 0.4271], ["O", 0.0374, 0.6779, 0.0474], ["O", 0.6567, 0.7783, 0.6965], ["N", 0.6625, 0.4293, 0.6267], ["O", 0.7939, 0.0995, 0.8884], ["Si", 0.5815, 0.9063, 0.9555], ["O", 0.3046, 0.2428, 0.6911], ["O", 0.927, 0.9216, 0.8676], ["B", 0.7678, 0.057, 0.3055], ["N", 0.2253, 0.0853, 0.5638], ["Si", 0.9516, 0.5436, 0.5251], ["N", 0.5896, 0.1696, 0.4487], ["N", 0.8559, 0.1005, 0.3715], ["Si", 0.6737, 0.8428, 0.577], ["O", 0.2386, 0.8984, 0.2221], ["N", 0.3108, 0.5218, 0.3741], ["N", 0.5425, 0.3161, 0.7302], ["N", 0.8727, 0.5275, 0.2592], ["O", 0.6581, 0.9765, 0.5978], ["Si", 0.2751, 0.0944, 0.4289], ["N", 0.7141, 0.2012, 0.6141], ["B", 0.5606, 0.589, 0.2673], ["O", 0.7186, 0.9022, 0.9531], ["Si", 0.3463, 0.6315, 0.2723], ["B", 0.9556, 0.6221, 0.9827], ["N", 0.03, 0.9695, 0.2215], ["N", 0.6837, 0.0139, 0.2473], ["B", 0.4136, 0.835, 0.7963], ["Si", 0.8306, 0.9755, 0.942], ["O", 0.7162, 0.268, 0.0133], ["N", 0.6749, 0.5954, 0.2264], ["N", 0.2294, 0.6851, 0.1892], ["N", 0.1026, 0.2367, 0.6354], ["N", 0.7268, 0.3898, 0.188], ["O", 0.4728, 0.6012, 0.9924], ["O", 0.1194, 0.2831, 0.1671], ["O", 0.9931, 0.4575, 0.6315], ["N", 0.4492, 0.7488, 0.7202], ["B", 0.5582, 0.7997, 0.7459], ["B", 0.932, 0.0209, 0.4351], ["N", 0.2077, 0.4482, 0.5728], ["B", 0.4468, 0.5298, 0.0829], ["B", 0.99, 0.0174, 0.1144], ["B", 0.694, 0.505, 0.146], ["N", 0.3853, 0.7543, 0.3502], ["Si", 0.1353, 0.6, 0.1135], ["N", 0.47, 0.3766, 0.5263]]}, "run_times": ["r²SCAN and HSE06 on the channel's crystal in our DFT code (8 atoms): 8 s on 16 vCPUs (Intel Xeon).", "melt, quench and vibrations of the glass with PET-MAD, 6 runs (134 atoms): 2,692 to 3,942 s each on 4 vCPUs (AMD EPYC).", "r²SCAN relaxation of the glass in our DFT code, 6 runs (134 atoms): 124 to 502 s each on 16 vCPUs (AMD EPYC, Intel Xeon).", "levels of the glass in our DFT code, once with HSE06 and twice with dielectric-dependent PBE0, 6 runs (134 atoms): 276 to 557 s each on 16 vCPUs (AMD EPYC, Intel Xeon).", "melt and quench of the insulator on the channel with PET-MAD, 10 runs (307 atoms): 1,153 to 1,946 s each on 16 vCPUs (AMD EPYC, Intel Xeon).", "r²SCAN relaxation of the stack in our DFT code, 10 runs (403 atoms): 193 to 441 s each on 16 vCPUs (AMD EPYC, Intel Xeon)."]}